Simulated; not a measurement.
{"formula": "Y6In3O", "space_group": "Cmc2_1", "property": "magnetic ground state among collinear orders", "method": {"name": "r²SCAN", "program": "dft", "known_error": "On metals with no moment on V to Ni or in an f shell in our tests, it told rightly whether a magnet has a net moment or is an antiferromagnet in 4 of 7, gave moments to 7 of 18 that have no magnetic order, and made weak magnets' moments several times too large. Its competing phases and elements may have used any of our builds. Put on one zero, their energies agreed within 0.13 meV per atom in nine of ten, but about one magnetic run in fifty ended in another state."}, "notes": ["The moments are spins alone, and a site's is that within a sphere whose radius is about 0.4 of its atom's shortest bond.", "A label such as Y4 counts that element's sites, in the structure's order.", "r²SCAN can give a metal moments that are too large, or that the real one lacks, and can choose the wrong order."], "caution": "Some of these results are doubtful; see the notes after them.", "values": {"magnetic_order": "antiferromagnetic", "kind_of_order_is_decided_in_this_method": true, "net_moment_μB_per_formula_unit": 0.0, "site_moments_μB": {"Y4": [0.19, -0.19]}, "list_of_orders": [{"order": "the ground state's order (spins opposed in all of the Y4–Y4 pairs at 3.45 Å, all at 5.46 Å and all at 6.56 Å)", "energy_meV_per_magnetic_atom": -2.1}, {"order": "parallel spins", "energy_meV_per_magnetic_atom": 0}, {"order": "spins opposed in none of the Y4–Y4 pairs at 3.45 Å, all at 5.46 Å and all at 6.56 Å", "energy_meV_per_magnetic_atom": 3.8}, {"order": "spins opposed in all of the Y4–Y4 pairs at 3.45 Å, all at 5.46 Å and none at 6.56 Å", "energy_meV_per_magnetic_atom": 5.4}]}, "structure": {"cell": {"a": 12.159, "b": 14.195, "c": 6.335}, "sites": [["Y", "4a", 0, 0.0903, 0], ["Y", "4a", 0, 0.3043, 0.2903], ["Y", "8b", 0.1569, 0.2913, 0.8147], ["Y", "8b", 0.2246, 0.4519, 0.3405], ["In", "4a", 0, 0.4788, 0.6135], ["In", "8b", 0.1197, 0.1209, 0.4781], ["O", "4a", 0, 0.2493, 0.9684]], "relaxed_in": "r²SCAN", "starting_structure": "a calculated one from the Alexandria database"}, "ground_state": {"method": "r²SCAN", "program": "dft", "energy_above_hull_meV_per_atom": 104}, "notes_on_the_results": {"notes": ["By their coarse meshes of k-points, the list's energies can be several meV off.", "Spins are opposed in all of the Y4–Y4 pairs at 3.45 Å. The spins form alternating (101) layers, 2.8 Å apart.", "This is the lowest state found from 16 collinear starts. The list's distances and energies, per magnetic atom, are from rougher runs with fewer k-points, on the structure relaxed from parallel spins. With the two compared states relaxed and with the full k-points, this state lies 5.4 meV per magnetic atom below parallel spins. The list leaves out further states, from +5.4 up. The atoms that count as magnetic here are 1/3 of the Y."]}}